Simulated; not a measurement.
{"formula": "Nb3Mn", "space_group": "Cmcm", "property": "magnetic moments under pressure", "method": {"name": "r²SCAN, from cells of slightly less and more volume with the shape and atoms relaxed, at 0 K", "program": "dft", "known_error": "In our tests of r²SCAN on three strongly magnetic metals, the net moment's fall with pressure was within 12% of the measured one in two of them, but three times too small in YFe₂, and in 29 crystals whose d ln m/d ln V was 1 or more, another meta-GGA found no magnetic order in half, and typically differed by a factor of two in the rest."}, "notes": ["The remaining notes are on the crystal's structure and ground state.", "r²SCAN can give a metal moments that are too large, or that the real one lacks, and can choose the wrong order."], "values": {"log_moment_slope_with_log_volume": 1.99, "hydrostatic_bulk_modulus_GPa": 137}, "structure": {"cell": {"a": 6.419, "b": 9.23, "c": 4.536}, "sites": [["Nb", "4c", 0, 0.1289, 0.25], ["Nb", "8g", 0.2498, 0.8757, 0.25], ["Mn", "4c", 0, 0.6224, 0.25]], "relaxed_in": "r²SCAN", "starting_structure": "a guess, made by putting other elements into a known structure and scaling its cell"}, "ground_state": {"method": "r²SCAN", "program": "dft", "energy_above_hull_meV_per_atom": 75, "magnetic_order": "antiferromagnetic"}, "notes_on_the_results": {"notes": ["With 2% less and more volume (steps of 0.02 in ln V), and the shape and atoms relaxed, in the same magnetic order, the pressure changes by +2.84 and −2.63 GPa, which is a bulk modulus of 137 GPa. Each 1% of volume changes a by 0.26%, b by 0.38% and c by 0.35%.", "The integral of the spin density's size, which is 1.00 μB per atom, changes by −4.23% when squeezed and by +3.72% when stretched, so d ln m/d ln V is 1.99."]}, "run_times": {"this_property": ["r²SCAN relaxation in a fixed cell, 6 runs (16 atoms, 320 k-points, spin-polarised): from 25 s to 69 s (both of those: 4 steps) on 16 vCPUs, summing to 5.1 min."]}}